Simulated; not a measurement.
{"formula": "C6Te2F12", "space_group": "P2_1/c", "property": "orbital make-up of the electronic states", "method": {"name": "r²SCAN+rVV10, with Löwdin's projections of the states", "program": "our DFT code", "known_error": "In our tests on 61 crystals, our DFT code and VASP agreed within 0.05 eV on a centre and 1 point on a share nine times in ten, but another choice of orbitals often changes a share by 10 to 60% of itself, and typically moves a centre by 0.1 eV, or by 0.3 for an early metal's d and 0.7 for a metal's p."}, "notes": ["Our DFT code projects the states on free atoms' orbitals, made orthogonal by Löwdin's method, and our own script averages over energy, so counts and shares are approximate.", "A shell's centre is the mean energy of the middle 80% of its filled states, over all its element's atoms, and its marks are the means around their 10% and 90% points. Its count includes its share of the bonds, so a formally empty shell has one too.", "Energies are from the valence-band top, and states are counted down to −12 eV, or −17 for Te 5s. A shell may have gaps between its marks, so its centre is a mean and needn't be a level. Weight in a distant band can pull a mark far out, and the centre too.", "The shares of the highest filled and the lowest empty state are means over any states that are degenerate with them. Those within 0.3 eV can differ, since a flatter band nearby can outweigh that state.", "The rest of the states lies in shells that aren't named, such as most elements' outer s, or in no orbital, as between the atoms.", "These states are calculated without spin–orbit coupling, which would split Te 5p.", "The remaining notes are on the crystal's structure and ground state.", "In a crystal of molecules, the gap in r²SCAN+rVV10 was typically 35 to 45% narrower than by G₀W₀ in our tests."], "caution": "Some of these results are doubtful; see the notes after them.", "structure": {"cell": {"a": 7.345, "b": 6.936, "c": 11.192, "beta": 106.37}, "sites": [["C", "4e", 0.178, 0.092, 0.0623], ["C", "4e", 0.2325, 0.2023, 0.5373], ["C", "4e", 0.3325, 0.5042, 0.6652], ["Te", "4e", 0.0949, 0.5886, 0.396], ["F", "4e", 0.1093, 0.1265, 0.4365], ["F", "4e", 0.2353, 0.0859, 0.6341], ["F", "4e", 0.2826, 0.6808, 0.6924], ["F", "4e", 0.3744, 0.099, 0.2708], ["F", "4e", 0.4055, 0.1931, 0.5194], ["F", "4e", 0.4944, 0.5245, 0.6317]], "relaxed_in": "r²SCAN+rVV10", "starting_structure": "a measured one from the Crystallography Open Database"}, "values": {"filled_shells": {"C 2p": {"electrons_per_atom": 1.8, "centre_eV": -7.44, "lower_mark_eV": -10.6, "upper_mark_eV": -3.0}, "Te 5s": {"electrons_per_atom": 1.8, "centre_eV": -9.98, "lower_mark_eV": -13.4, "upper_mark_eV": -4.7}, "Te 5p": {"electrons_per_atom": 3.6, "centre_eV": -1.72, "lower_mark_eV": -5.4, "upper_mark_eV": -0.1}, "F 2p": {"electrons_per_atom": 5.1, "centre_eV": -6.28, "lower_mark_eV": -9.8, "upper_mark_eV": -4.3}}, "shares_within_0.3_eV_of_the_valence_band_top_percent": {"Te 5p": 95, "F 2p": 3, "C 2p": 1, "the rest": 1}, "shares_within_0.3_eV_of_the_conduction_band_bottom_percent": {"Te 5p": 63, "C 2p": 19, "F 2p": 2, "the rest": 15}, "shares_of_the_highest_filled_state_percent": {"Te 5p": 97, "F 2p": 3}, "shares_of_the_lowest_empty_state_percent": {"Te 5p": 64, "C 2p": 19, "F 2p": 2, "the rest": 16}}, "ground_state": {"method": "r²SCAN+rVV10", "program": "our DFT code", "energy_above_hull_meV_per_atom": 325, "magnetic_order": "none"}, "notes_on_the_results": {"notes": ["What a shell has below the lowest energy that is counted, as in the 2s bands of N, O and F, is left out, so its count can be short. That limit may run through a band here, so the marks and centres of C 2p may depend on it.", "The remaining notes are on the crystal's structure and ground state.", "Its volume ends 11% smaller than in the measured structure from which it began. The calculation leaves out thermal and zero-point expansion."]}, "run_times": {"this_property": ["Our DFT code, r²SCAN+rVV10 single point with density of states (40 atoms, 48 k-points, 384-point k-mesh for the density of states): 61 s on 16 vCPUs (AMD EPYC)."]}}